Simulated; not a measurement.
{"formula": "PbAs2O6", "space_group": "P-31m", "property": "electric field gradients and quadrupole couplings", "method": {"name": "r²SCAN", "program": "dft", "known_error": "In our tests on 74 crystals, 83 quadrupole couplings of various elements lay typically 10% from the measured ones, and within 25% four times in five, though small ones can be far off."}, "notes": ["The gradients are for atoms at rest. Vzz is the tensor's principal value of largest size. A coupling is the size of eQVzz/h, for the isotope's tabulated quadrupole moment Q (Stone, IAEA, INDC(NDS)-0833, 2021).", "Spin–orbit coupling is left out, which can move the gradients at and beside Pb. In our tests it moved some heavy elements' by next to nothing, and Bi's in Bi₂Se₃ by over half.", "We haven't compared a gradient at Pb with measurement, so the known error doesn't cover it.", "The remaining notes are on the crystal's structure and ground state.", "The gap in r²SCAN is typically 20 to 30% too narrow, by our tests.", "With spin–orbit coupling a gap in r²SCAN is usually too narrow, so it needn't be nearer the real one than the gap without."], "structure": {"cell": {"a": 4.889, "c": 5.528}, "sites": [["Pb", "1a", 0, 0, 0], ["As", "2d", "1/3", "2/3", 0.5], ["O", "6k", 0.3841, 0, 0.3127]], "relaxed_in": "r²SCAN", "starting_structure": "a calculated one from the Materials Project"}, "values": {"sites": {"Pb": {"Vzz_1e21_V_per_m2": -16.1, "asymmetry": 0.0}, "As": {"Vzz_1e21_V_per_m2": 1.28, "asymmetry": 0.0, "Vzz_axis": "along c", "isotope": "75As", "quadrupole_coupling_size_MHz": 9.66, "highest_NQR_line_MHz": 4.83}, "O": {"Vzz_1e21_V_per_m2": -11.7, "asymmetry": 0.78, "isotope": "17O", "quadrupole_coupling_size_MHz": 7.21, "highest_NQR_line_MHz": 1.98}}}, "ground_state": {"method": "r²SCAN", "program": "dft", "energy_above_hull_meV_per_atom": 0, "magnetic_order": "none"}, "notes_on_the_results": {"notes": ["By Löwdin's projections, As's p orbital along the axis of Vzz holds 0.66 electrons, and the two across it 0.66 each on average. These counts move charge from anions to cations, so they compare only between sites with like neighbours, and to about 0.03 electron. In our tests an imbalance of under 0.2 electron followed the gradient poorly."]}, "run_times": {"this_property": ["r²SCAN single point with electric field gradients (9 atoms, 448 k-points): 6 s on 4 vCPUs (AMD EPYC).", "r²SCAN single point (9 atoms, 448 k-points): 6 s on 4 vCPUs (AMD EPYC).", "Together these used 48 vCPU-seconds."]}}